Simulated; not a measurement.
{"material": "IrGe on diamond(111)", "family": "contacts to diamond", "design": {"semiconductor": "diamond", "face": "(111)", "contact": "IrGe", "termination": null}, "name": "IrGe on diamond(111)", "semiconductor": "diamond", "semiconductor_face": "(111)", "contact": "IrGe", "contact_structure": "MnP type", "contact_space_group": "Pnma", "spin": "none, so any magnetic order is left out", "terminating_element": null, "segregated_element": null, "method": "Periodic cells of alternating semiconductor and contact, each with two interfaces and its own orientation of the contact, which takes the strain. The learned potential PET-MAD chose each cell's endings and arrangement. Our DFT code then relaxed all but the semiconductor's middle in r²SCAN (PAW, 480 eV). A barrier joins r²SCAN's Fermi level to the bulk's HSE06 band edges through the electrostatic potential in that middle, with spin–orbit coupling in the valence edge. It and the interface energy are means of the cell's two interfaces. The interface energy is against the bulk semiconductor and the strained contact, whose strain energy is the learned potential's, at the chemical potentials given, which are in the middle of any range that is left free, and against the pure element for any added atoms. That with no reservoir has each cell at the potentials that favour it least, of those that the two crystals allow. A relaxation has settled once its forces are under 0.12 eV/Å and the next step promises under 0.03 eV, or once they are under 0.35 eV/Å and two steps have gained under 0.03 eV.", "check_against_measurements": {"summary": "This method failed its comparison with measurements on such contacts. Against published hole barriers of 38 contacts on bare or terminated diamond, it was 0.62 eV off (root mean square), and 0.31 eV too high on average. The difference between two contacts or terminations was 0.66 eV off, which ties with the 0.67 eV of predicting none. Compounds and interface energies are unchecked. That comparison came before terminated faces were made to keep their order, and a rerun of most of those cases was no better. The calculated gap is 5.30 eV, against a measured 5.47 (as quoted by Baumann and Nemanich, Journal of Applied Physics 83, 2072, 1998). So these values are this method's, and aren't known to be a real contact's.", "properties": {}}, "notes": ["with one cell, the barrier is that of the arrangement found, and another search could give a different one", "every interface is clean and at 0 K; the search lets the outer 3 to 4 Å of each crystal mix, which for a reactive metal can take up most or all of the contact, as that may be only 11 Å thick", "the search is short and can miss the lowest arrangement, and the barriers have no image lowering or band bending", "the k-mesh is shifted to leave out the zone's centre, so states at a band's very edge aren't sampled; a negative barrier means that the Fermi level lies in the band, and its size is rough", "VASP supplied the band edges' small steps from the k-mesh to the true extrema, and the spin–orbit shift"], "electron_barrier_eV": 4.68, "hole_barrier_eV": 0.61, "hse06_band_gap_eV": 5.3, "interface_energy_J_per_m2": 3.31, "interface_energy_with_no_reservoir_J_per_m2": 3.42, "values_are": "means over the cells", "cells_without_a_result": 0, "barrier_standard_error_eV": 0.14, "barrier_standard_error_is": "from the 0.14 eV by which such a contact's cells usually scatter", "chemical_potentials_against_the_elements_eV": {"C": 0.0, "Ir": -0.33, "Ge": -0.33}, "cells": [{"contact_face": "(100)", "contact_strains_percent": [5.6, 4.1], "area_angstrom2": 49.4, "formula": "C180Ge22Ir20", "electron_barrier_eV": 4.68, "hole_barrier_eV": 0.61, "interface_energy_J_per_m2": 3.31, "k_mesh": [4, 4, 1], "largest_force_eV_per_angstrom": 0.182, "relaxation_settled": true, "thickest_mixed_layer_angstrom": 0.0, "contact_atoms": 42, "contact_atoms_over_3.6_angstrom_from_the_semiconductors": 28, "structure_from_the_learned_potential": {"lattice_angstrom": [[7.553, 0.0, 0.0], [-3.777, 6.541, 0.0], [-1.568, -1.446, 34.748]], "species": ["Ge", "Ge", "Ge", "Ge", "Ir", "Ir", "Ir", "Ge", "Ge", "Ge", "Ir", "C", "C", "C", "C", "C", "C", "C", "C", "C", "C", "C", "C", "C", "C", "C", "C", "C", "C", "C", "C", "C", "C", "C", "C", "C", "C", "C", "C", "C", "C", "C", "C", "C", "C", "C", "C", "C", "C", "C", "C", "C", "C", "C", "C", "C", "C", "C", "C", "C", "C", "C", "C", "C", "C", "C", "C", "C", "C", "C", "C", "C", "C", "C", "C", "C", "C", "C", "C", "C", "C", "C", "C", "C", "C", "C", "C", "C", "C", "C", "C", "C", "C", "C", "C", "C", "C", "C", "C", "C", "C", "C", "C", "C", "C", "C", "C", "C", "C", "C", "C", "C", "C", "C", "C", "C", "C", "C", "C", "C", "C", "C", "C", "C", "C", "C", "C", "C", "C", "C", "C", "C", "C", "C", "C", "C", "C", "C", "C", "C", "C", "C", "C", "C", "C", "C", "C", "C", "C", "C", "C", "C", "C", "C", "C", "C", "C", "C", "C", "C", "C", "C", "C", "C", "C", "C", "C", "C", "C", "C", "C", "C", "C", "C", "C", "C", "C", "C", "C", "C", "C", "C", "C", "C", "C", "C", "C", "C", "C", "C", "C", "Ir", "Ge", "Ge", "Ge", "Ir", "Ir", "Ir", "Ge", "Ge", "Ge", "Ge", "Ir", "Ir", "Ir", "Ir", "Ge", "Ge", "Ge", "Ge", "Ir", "Ir", "Ir", "Ir", "Ge", "Ge", "Ge", "Ge", "Ir", "Ir", "Ir", "Ir"], "cartesian_positions_angstrom": [[2.856, 2.688, -14.693], [-0.709, 2.716, -14.528], [-2.853, 5.784, -14.547], [1.126, 6.019, -14.14], [1.235, 1.982, -12.915], [2.757, 4.502, -12.949], [-0.168, 4.431, -12.836], [5.046, 3.936, -12.375], [2.818, 0.221, -12.388], [7.203, 0.256, -12.353], [5.039, 1.432, -12.327], [1.258, 2.156, -10.672], [-0.012, 4.371, -10.655], [2.551, 4.374, -10.674], [5.036, 0.064, -10.477], [6.244, 2.15, -10.465], [3.828, 2.154, -10.471], [5.038, 4.356, -10.446], [-0.002, 0.01, -10.446], [2.529, 0.004, -10.447], [-0.002, 2.904, -10.165], [1.27, 5.096, -10.174], [2.521, 2.905, -10.183], [3.773, 5.088, -10.036], [-1.246, 5.082, -10.031], [1.266, 0.739, -10.032], [5.039, 2.902, -9.944], [3.786, 0.733, -9.947], [6.288, 0.732, -9.938], [1.258, 5.087, -8.518], [2.52, 2.909, -8.522], [-0.005, 2.903, -8.518], [-1.249, 5.083, -8.473], [3.767, 5.082, -8.47], [1.262, 0.742, -8.474], [3.775, 0.729, -8.423], [5.034, 2.911, -8.42], [6.293, 0.726, -8.418], [1.256, 3.63, -8.019], [-2.517, 5.816, -7.971], [0.004, 1.461, -7.959], [0.006, 5.808, -7.96], [-1.249, 3.634, -7.958], [3.765, 3.632, -7.957], [2.516, 1.468, -7.96], [2.508, 5.806, -7.962], [5.034, 1.456, -7.92], [1.258, 3.638, -6.437], [-2.518, 5.815, -6.426], [0.004, 1.46, -6.414], [-1.255, 3.632, -6.415], [3.773, 3.635, -6.414], [2.51, 5.808, -6.418], [0.004, 5.81, -6.415], [2.514, 1.462, -6.414], [5.037, 1.454, -6.4], [-2.516, 4.364, -5.906], [-0.002, -0.004, -5.914], [-1.26, 6.542, -5.911], [1.258, 2.189, -5.908], [0.0, 4.36, -5.912], [1.258, 6.539, -5.896], [2.516, 4.358, -5.909], [3.776, 2.182, -5.899], [-1.256, 2.182, -5.896], [5.032, 4.359, -4.364], [2.518, -0.0, -4.368], [1.257, 2.183, -4.366], [0.0, 0.001, -4.372], [2.515, 4.359, -4.367], [0.002, 4.36, -4.37], [6.3, 2.182, -4.363], [3.771, 2.186, -4.364], [1.26, 6.536, -4.361], [5.037, 2.903, -3.851], [3.774, 5.089, -3.855], [6.295, 0.726, -3.852], [0.002, 2.91, -3.852], [-1.258, 5.086, -3.857], [1.258, 0.728, -3.856], [2.513, 2.908, -3.851], [1.259, 5.084, -3.851], [3.777, 0.73, -3.854], [5.036, 2.907, -2.313], [3.777, 5.088, -2.313], [6.294, 0.727, -2.313], [0.0, 2.907, -2.313], [-1.259, 5.088, -2.313], [1.259, 0.727, -2.313], [2.518, 2.907, -2.313], [1.259, 5.088, -2.313], [3.777, 0.727, -2.313], [-1.259, 3.634, -1.799], [-2.518, 5.814, -1.799], [0.0, 1.454, -1.799], [1.259, 3.634, -1.799], [0.0, 5.814, -1.799], [2.518, 1.454, -1.799], [3.777, 3.634, -1.799], [2.518, 5.814, -1.799], [5.036, 1.454, -1.799], [-1.259, 3.634, -0.257], [-2.518, 5.814, -0.257], [0.0, 1.454, -0.257], [1.259, 3.634, -0.257], [0.0, 5.814, -0.257], [2.518, 1.454, -0.257], [3.777, 3.634, -0.257], [2.518, 5.814, -0.257], [5.036, 1.454, -0.257], [0.0, 4.361, 0.257], [-1.259, 6.541, 0.257], [1.259, 2.18, 0.257], [2.518, 4.361, 0.257], [1.259, 6.541, 0.257], [3.777, 2.18, 0.257], [5.036, 4.361, 0.257], [0.0, 0.0, 0.257], [-1.259, 2.18, 0.257], [0.0, 4.361, 1.799], [-1.259, 6.541, 1.799], [1.259, 2.18, 1.799], [2.518, 4.361, 1.799], [1.259, 6.541, 1.799], [3.777, 2.18, 1.799], [5.036, 4.361, 1.799], [0.0, 0.0, 1.799], [-1.259, 2.18, 1.799], [1.259, 5.088, 2.313], [3.777, 0.727, 2.313], [2.518, 2.907, 2.313], [3.777, 5.088, 2.313], [6.294, 0.727, 2.313], [5.036, 2.907, 2.313], [-1.259, 5.088, 2.313], [1.259, 0.727, 2.313], [0.0, 2.907, 2.313], [1.261, 5.088, 3.845], [3.772, 0.724, 3.856], [2.516, 2.907, 3.848], [3.765, 5.082, 3.859], [6.291, 0.727, 3.858], [5.04, 2.899, 3.855], [-1.26, 5.091, 3.86], [1.259, 0.721, 3.861], [-0.008, 2.904, 3.844], [1.252, 3.632, 4.345], [-1.261, 3.63, 4.364], [-0.006, 1.455, 4.363], [2.508, 5.821, 4.372], [-2.526, 5.807, 4.375], [2.522, 1.456, 4.37], [0.008, 5.816, 4.367], [3.782, 3.62, 4.365], [5.03, 1.448, 4.382], [1.256, 3.636, 5.864], [-1.267, 3.627, 5.905], [2.511, 5.822, 5.913], [-0.014, 1.456, 5.906], [2.521, 1.457, 5.913], [-0.001, 5.82, 5.909], [-2.52, 5.818, 5.922], [3.778, 3.622, 5.908], [5.036, 1.448, 5.96], [-0.004, 4.358, 6.37], [1.252, 2.184, 6.369], [2.516, 4.359, 6.367], [2.526, 0.009, 6.425], [7.541, 0.01, 6.418], [5.032, 4.349, 6.415], [1.254, 6.534, 6.463], [-1.263, 2.184, 6.463], [3.778, 2.177, 6.462], [0.002, 4.361, 7.89], [2.513, 4.362, 7.888], [1.255, 2.184, 7.893], [2.525, 0.011, 7.984], [-2.524, 4.35, 7.976], [7.541, 0.009, 7.974], [-1.253, 2.187, 8.116], [3.766, 2.192, 8.121], [5.027, -0.005, 8.113], [3.769, 5.089, 8.394], [-1.26, 5.087, 8.389], [1.255, 0.731, 8.401], [0.053, 2.94, 8.409], [1.259, 5.026, 8.409], [2.458, 2.941, 8.409], [3.755, 0.727, 8.614], [5.036, 2.935, 8.619], [6.307, 0.719, 8.602], [1.25, 3.642, 10.269], [3.433, 4.854, 10.321], [-0.908, 4.875, 10.307], [1.261, 1.113, 10.348], [3.598, 0.627, 10.832], [6.458, 0.63, 10.796], [5.057, 3.155, 10.902], [1.282, 5.582, 12.08], [-2.453, 5.483, 12.529], [3.319, 2.267, 12.629], [-0.597, 2.27, 12.521], [5.197, 3.443, 13.772], [1.336, 3.482, 13.383], [-0.491, 6.407, 13.711], [3.126, 6.451, 13.587], [5.085, 1.161, 14.937], [1.339, 1.196, 14.672], [3.22, 4.496, 15.211], [-0.566, 4.463, 15.34], [5.023, 3.167, 16.441], [1.366, 3.195, 16.193], [3.162, 0.305, 16.488], [7.092, 0.305, 16.299], [1.349, 5.588, 17.353], [-2.427, 5.52, 17.512], [3.205, 2.337, 18.01], [-0.578, 2.243, 17.845], [5.22, 3.608, 19.158], [1.18, 3.624, 18.924], [-0.461, 6.636, 19.291], [3.19, 6.459, 19.01]]}, "structure_relaxed_in_r2scan": {"lattice_angstrom": [[7.553, 0.0, 0.0], [-3.777, 6.541, 0.0], [-1.421, -1.227, 34.822]], "species": ["Ge", "Ge", "Ge", "Ge", "Ir", "Ir", "Ir", "Ge", "Ge", "Ge", "Ir", "C", "C", "C", "C", "C", "C", "C", "C", "C", "C", "C", "C", "C", "C", "C", "C", "C", "C", "C", "C", "C", "C", "C", "C", "C", "C", "C", "C", "C", "C", "C", "C", "C", "C", "C", "C", "C", "C", "C", "C", "C", "C", "C", "C", "C", "C", "C", "C", "C", "C", "C", "C", "C", "C", "C", "C", "C", "C", "C", "C", "C", "C", "C", "C", "C", "C", "C", "C", "C", "C", "C", "C", "C", "C", "C", "C", "C", "C", "C", "C", "C", "C", "C", "C", "C", "C", "C", "C", "C", "C", "C", "C", "C", "C", "C", "C", "C", "C", "C", "C", "C", "C", "C", "C", "C", "C", "C", "C", "C", "C", "C", "C", "C", "C", "C", "C", "C", "C", "C", "C", "C", "C", "C", "C", "C", "C", "C", "C", "C", "C", "C", "C", "C", "C", "C", "C", "C", "C", "C", "C", "C", "C", "C", "C", "C", "C", "C", "C", "C", "C", "C", "C", "C", "C", "C", "C", "C", "C", "C", "C", "C", "C", "C", "C", "C", "C", "C", "C", "C", "C", "C", "C", "C", "C", "C", "C", "C", "C", "C", "C", "Ir", "Ge", "Ge", "Ge", "Ir", "Ir", "Ir", "Ge", "Ge", "Ge", "Ge", "Ir", "Ir", "Ir", "Ir", "Ge", "Ge", "Ge", "Ge", "Ir", "Ir", "Ir", "Ir", "Ge", "Ge", "Ge", "Ge", "Ir", "Ir", "Ir", "Ir"], "cartesian_positions_angstrom": [[2.889, 2.597, -14.708], [-0.781, 2.559, -14.222], [-2.859, 5.78, -14.931], [1.065, 5.893, -14.273], [1.286, 1.992, -12.874], [2.711, 4.468, -12.947], [-0.168, 4.441, -12.783], [5.01, 3.984, -12.383], [2.809, 0.187, -12.383], [7.23, 0.196, -12.38], [5.027, 1.444, -12.358], [1.263, 2.157, -10.649], [-0.019, 4.37, -10.628], [2.542, 4.374, -10.659], [5.034, 0.064, -10.485], [6.237, 2.147, -10.48], [3.834, 2.144, -10.484], [5.035, 4.359, -10.452], [-0.005, 0.004, -10.456], [2.517, -0.003, -10.45], [-0.001, 2.901, -10.166], [1.262, 5.091, -10.172], [2.524, 2.906, -10.182], [3.769, 5.085, -10.038], [-1.254, 5.082, -10.025], [1.258, 0.735, -10.033], [5.033, 2.906, -9.957], [3.776, 0.725, -9.96], [6.289, 0.728, -9.955], [1.26, 5.091, -8.524], [2.526, 2.903, -8.526], [-0.003, 2.902, -8.522], [-1.248, 5.08, -8.474], [3.765, 5.086, -8.479], [1.255, 0.737, -8.478], [3.775, 0.728, -8.434], [5.033, 2.908, -8.431], [6.294, 0.726, -8.433], [1.262, 3.632, -8.028], [-2.517, 5.814, -7.974], [0.001, 1.46, -7.965], [0.004, 5.81, -7.969], [-1.252, 3.631, -7.968], [3.768, 3.638, -7.971], [2.511, 1.458, -7.97], [2.511, 5.808, -7.967], [5.035, 1.453, -7.929], [1.26, 3.632, -6.445], [-2.518, 5.815, -6.429], [0.004, 1.459, -6.421], [-1.252, 3.634, -6.423], [3.771, 3.634, -6.425], [2.515, 5.808, -6.422], [0.005, 5.806, -6.423], [2.515, 1.46, -6.424], [5.035, 1.457, -6.404], [-2.518, 4.362, -5.916], [0.0, -0.0, -5.913], [-1.258, 6.54, -5.918], [1.259, 2.184, -5.912], [0.004, 4.357, -5.912], [1.259, 6.54, -5.907], [2.514, 4.357, -5.914], [3.772, 2.183, -5.904], [-1.255, 2.183, -5.903], [5.036, 4.361, -4.371], [2.518, -0.0, -4.372], [1.259, 2.183, -4.366], [-0.001, -0.0, -4.369], [2.515, 4.361, -4.368], [0.003, 4.359, -4.366], [6.295, 2.18, -4.365], [3.776, 2.181, -4.365], [1.259, 6.54, -4.368], [5.035, 2.908, -3.854], [3.776, 5.087, -3.857], [6.294, 0.726, -3.854], [-0.001, 2.907, -3.853], [-1.259, 5.088, -3.857], [1.259, 0.726, -3.857], [2.518, 2.908, -3.854], [1.258, 5.089, -3.853], [3.776, 0.726, -3.854], [5.036, 2.907, -2.313], [3.777, 5.088, -2.313], [6.294, 0.727, -2.313], [0.0, 2.907, -2.313], [-1.259, 5.088, -2.313], [1.259, 0.727, -2.313], [2.518, 2.907, -2.313], [1.259, 5.088, -2.313], [3.777, 0.727, -2.313], [-1.259, 3.634, -1.799], [-2.518, 5.814, -1.799], [0.0, 1.454, -1.799], [1.259, 3.634, -1.799], [0.0, 5.814, -1.799], [2.518, 1.454, -1.799], [3.777, 3.634, -1.799], [2.518, 5.814, -1.799], [5.036, 1.454, -1.799], [-1.259, 3.634, -0.257], [-2.518, 5.814, -0.257], [0.0, 1.454, -0.257], [1.259, 3.634, -0.257], [0.0, 5.814, -0.257], [2.518, 1.454, -0.257], [3.777, 3.634, -0.257], [2.518, 5.814, -0.257], [5.036, 1.454, -0.257], [0.0, 4.361, 0.257], [-1.259, 6.541, 0.257], [1.259, 2.18, 0.257], [2.518, 4.361, 0.257], [1.259, 6.541, 0.257], [3.777, 2.18, 0.257], [5.036, 4.361, 0.257], [0.0, 0.0, 0.257], [-1.259, 2.18, 0.257], [0.0, 4.361, 1.799], [-1.259, 6.541, 1.799], [1.259, 2.18, 1.799], [2.518, 4.361, 1.799], [1.259, 6.541, 1.799], [3.777, 2.18, 1.799], [5.036, 4.361, 1.799], [0.0, 0.0, 1.799], [-1.259, 2.18, 1.799], [1.259, 5.088, 2.313], [3.777, 0.727, 2.313], [2.518, 2.907, 2.313], [3.777, 5.088, 2.313], [6.294, 0.727, 2.313], [5.036, 2.907, 2.313], [-1.259, 5.088, 2.313], [1.259, 0.727, 2.313], [0.0, 2.907, 2.313], [1.259, 5.092, 3.848], [3.781, 0.729, 3.859], [2.522, 2.905, 3.849], [3.78, 5.091, 3.857], [6.292, 0.73, 3.86], [5.035, 2.905, 3.86], [-1.259, 5.087, 3.859], [1.259, 0.728, 3.861], [-0.002, 2.906, 3.848], [1.26, 3.635, 4.349], [-1.262, 3.628, 4.369], [-0.007, 1.456, 4.37], [2.515, 5.819, 4.366], [-2.516, 5.815, 4.374], [2.525, 1.454, 4.368], [0.002, 5.82, 4.366], [3.778, 3.633, 4.369], [5.034, 1.455, 4.387], [1.262, 3.636, 5.874], [-1.262, 3.629, 5.914], [2.513, 5.824, 5.914], [-0.008, 1.455, 5.915], [2.528, 1.453, 5.916], [0.005, 5.821, 5.912], [-2.517, 5.813, 5.92], [3.782, 3.63, 5.915], [5.034, 1.455, 5.971], [0.001, 4.361, 6.379], [1.26, 2.179, 6.376], [2.521, 4.364, 6.381], [2.527, 0.004, 6.424], [7.545, 0.006, 6.421], [5.036, 4.35, 6.427], [1.255, 6.538, 6.472], [-1.255, 2.187, 6.469], [3.772, 2.186, 6.472], [0.005, 4.359, 7.902], [2.517, 4.364, 7.909], [1.262, 2.182, 7.903], [2.525, 0.006, 7.982], [-2.513, 4.349, 7.983], [7.546, 0.004, 7.972], [-1.259, 2.188, 8.116], [3.77, 2.181, 8.127], [5.034, -0.003, 8.119], [3.779, 5.089, 8.4], [-1.252, 5.087, 8.402], [1.257, 0.729, 8.395], [0.059, 2.939, 8.428], [1.257, 5.025, 8.434], [2.46, 2.943, 8.433], [3.753, 0.714, 8.603], [5.028, 2.928, 8.603], [6.313, 0.719, 8.578], [1.267, 3.64, 10.307], [3.483, 4.897, 10.333], [-0.939, 4.892, 10.326], [1.275, 1.096, 10.329], [3.584, 0.628, 10.872], [6.453, 0.635, 10.735], [5.007, 3.099, 10.836], [1.404, 5.721, 12.21], [-2.262, 5.759, 12.905], [3.36, 2.451, 12.646], [-0.495, 2.496, 12.183], [5.404, 3.467, 13.72], [1.298, 3.607, 13.485], [-0.195, 6.741, 13.782], [3.207, 6.909, 13.632], [5.279, 1.353, 15.358], [1.459, 1.363, 14.828], [3.334, 4.645, 14.793], [-0.401, 4.62, 15.317], [5.039, 3.665, 16.397], [1.658, 3.438, 16.27], [3.148, 0.375, 16.494], [7.328, 0.148, 16.382], [1.438, 5.738, 17.454], [-2.292, 5.707, 17.993], [3.351, 2.46, 17.932], [-0.474, 2.446, 17.429], [5.38, 3.446, 19.147], [1.211, 3.615, 18.974], [-0.233, 6.775, 19.283], [3.202, 6.857, 19.064]]}}], "notes_on_the_results": {"notes": ["the search could add or remove atoms at the chemical potentials given, as if from a reservoir, and the interface energy includes what that gained; had the two crystals been their only source, with pure elements left over, the same cells would give 3.42 J/m², or less if those elements reacted in turn"]}, "run_times": ["structure search with the learned potential PET-MAD, 2 runs (156 to 222 atoms): 703 to 1,178 s each on 16 vCPUs (AMD EPYC, Intel Xeon).", "r²SCAN relaxation in our DFT code (222 atoms): 512 s on 16 vCPUs (AMD EPYC).", "r²SCAN single point in our DFT code (222 atoms): 627 s on 16 vCPUs (AMD EPYC)."]}